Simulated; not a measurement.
{"formula": "PbLuCuS3", "space_group": "Cmcm", "property": "relaxed structure and formation energy", "method": {"name": "r²SCAN", "program": "dft", "known_error": "On compounds other than oxides and halides in our tests, it missed measured formation enthalpies by 0.06 eV per atom and volumes by 1.6% on average. Its competing phases and elements may have used any of our builds. Put on one zero, their energies agreed within 0.13 meV per atom in nine of ten, but about one magnetic run in fifty ended in another state."}, "notes": ["A learned potential took the relaxation's first steps, and DFT finished it. No distortion of lower symmetry was looked for, except any that an order of spins or orbitals brings, so the crystal may be unstable against one.", "The values with spin–orbit coupling rest on a further run, with no atom moved. All the others leave it out. In our tests on four compounds of Pb, formation energies lay 0.12 eV per atom below measured enthalpies on average without the coupling, and 0.03 below with it.", "The hull is built from a list of measured and predicted phases of these elements, in the same method. Most of those were relaxed by a learned potential and then loosely by DFT, which in a few left the potential's cell as it was.", "In our tests the cohesive energies of 22 transition metals missed by 0.4 eV per atom on average, and a compound carries its elements' errors in proportion.", "Without spin–orbit coupling, which lowers free atoms of Tl, Pb, Bi and Po, the cohesive energy is too high.", "A label such as S1 counts that element's sites, in the structure's order.", "r²SCAN puts Cu's and Ag's filled d levels too high, so such a compound's gap is typically 0.6 to 1.1 eV too narrow, and can close.", "With spin–orbit coupling a gap in r²SCAN is usually too narrow, so it needn't be nearer the real one than the gap without."], "values": {"formation_energy_eV_per_atom": -1.272, "energy_above_hull_meV_per_atom": 0, "cohesive_energy_eV_per_atom": 4.59, "band_gap_eV": 1.69, "gap_is_direct": false, "least_direct_gap_eV": 1.96, "density_g_per_cm3": 7.15, "volume_Å3_per_atom": 20.98, "magnetic_order": "none", "formation_energy_with_spin_orbit_eV_per_atom": -1.225, "band_gap_with_spin_orbit_eV": 1.33, "least_direct_gap_with_spin_orbit_eV": 1.72, "dimensions_of_bonding": 3, "is_polar": false, "nearest_neighbours_Å": {"Cu–S": 2.31, "Lu–S": 2.69, "Pb–S": 3.01}, "neighbours": {"Pb": "8 S (2 at 3.01, 4 at 3.06 and 2 at 3.49 Å) and 2 Cu at 3.42 Å", "Lu": "6 S at 2.69 Å and 4 Cu at 3.19 Å [LuS₆ octahedron]", "Cu": "4 S (2 at 2.31 and 2 at 2.37 Å), 4 Lu at 3.19 Å and 2 Pb at 3.42 Å [CuS₄ tetrahedron]", "S1": "2 Cu at 2.37 Å (109° apart), 2 Lu at 2.69 Å and 2 Pb at 3.01 Å", "S2": "1 Cu at 2.31 Å, 2 Lu at 2.69 Å and 3 Pb (2 at 3.06 and 1 at 3.49 Å)"}, "shortest_distances_of_other_pairs_Å": {"Pb–Pb": 3.87, "Lu–Lu": 3.87, "Cu–Cu": 3.87}, "lowest_mixture_of_other_formulas": [{"formula": "LuCuS2", "space_group": "P3m1", "share_of_atoms": 0.667, "formation_energy_eV_per_atom": -1.557, "structure_is_from": "the Materials Project"}, {"formula": "PbS", "space_group": "Fm-3m", "share_of_atoms": 0.333, "formation_energy_eV_per_atom": -0.666, "structure_is_from": "the Materials Project"}], "energy_above_that_mixture_meV_per_atom": -12}, "measured": ["Measured on CuLuPbS3 (phase not stated): density 7.124 g/cm³ (orthorhombic, calculated from X-ray cell)."], "structure": {"cell": {"a": 3.87, "b": 12.977, "c": 10.029}, "sites": [["Pb", "4c", 0, 0.2484, 0.25], ["Lu", "4a", 0, 0, 0], ["Cu", "4c", 0, 0.5312, 0.25], ["S", "4c", 0, 0.9256, 0.25], ["S", "8f", 0, 0.3647, 0.5638]], "relaxed_in": "r²SCAN", "before_relaxation": {"source": "a calculated one from the Open Quantum Materials Database", "space_group": "Cmcm", "cell": {"a": 3.878, "b": 13, "c": 10.037}, "sites": [["Pb", "4c", 0, 0.2479, 0.25], ["Lu", "4a", 0, 0, 0], ["Cu", "4c", 0, 0.533, 0.25], ["S", "4c", 0, 0.926, 0.25], ["S", "8f", 0, 0.3636, 0.5616]]}}, "notes_on_the_results": {"notes": ["Through its 8 S, Pb shares faces with 2 Pb, edges with 4 Pb, 6 Lu and 3 Cu, and corners with 4 Lu and 4 Cu. Through its 6 S, Lu shares edges with 6 Pb, 2 Lu and 4 Cu, and corners with 4 Pb and 2 Lu (Lu–S–Lu 138°). Through its 4 S, Cu shares edges with 3 Pb and 4 Lu, and corners with 4 Pb and 2 Cu (Cu–S–Cu 109°).", "The formation energy is relative to fcc Pb, hcp Lu (ferromagnetic in r²SCAN, unlike the real metal; the moments lower that metal by about 25 meV per Lu atom), fcc Cu and orthorhombic S₈.", "Another structure of this formula, one built by analogy with a form of PbYCuS₃, in space group Pnma, lies 1 meV per atom below the crystal, which counts as a tie, and has nearly the same volume.", "The relaxed crystal is itself among the listed phases, one built by analogy with a form of PbTmCuS₃.", "No moments survive from a start with parallel spins.", "The band gap is indirect, from the zone-boundary point k = (0, 1, 0) to a point near k = (0.37, 1, 0). The least direct gap lies at the zone-boundary point k = (0, 1, 0). Here k is in the reciprocal axes of the conventional cell."]}, "run_times": {"relaxation_and_ground_state": ["The learned potential PET-MAD, first guess at the structure, which DFT may not use (12 atoms): 12 s on 4 vCPUs (Intel Xeon).", "r²SCAN single point, 2 runs (12 atoms): 6 s (24 k-points) and 16 s (48 k-points, spin-polarised) on 4 vCPUs.", "r²SCAN relaxation (12 atoms, 48 k-points, 6 steps): 25 s on 4 vCPUs (Intel Xeon).", "r²SCAN relaxation (12 atoms, 160 k-points, 2 steps): 9 s on 16 vCPUs (AMD EPYC).", "r²SCAN single point with band energies, 5 runs (12 atoms, 48 k-points): from 9 s (bands at 11 k-points) to 25 s (bands at 51 k-points) on 4 vCPUs, summing to 71 s.", "r²SCAN+SOC single point with band energies, 2 runs (12 atoms, 24 k-points): 9 s (bands at 10 k-points) and 14 s (with a search for the band edges over many further k-points) on 16 vCPUs (AMD EPYC).", "Together these used 17 vCPU-minutes."]}}